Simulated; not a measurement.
{"formula": "Y10Ga3Si3", "space_group": "P-62m", "property": "plasma frequency and Fermi velocity", "method": {"name": "r²SCAN", "program": "The DFT code and BoltzTraP2 26.3.1", "known_error": "In our tests on 28 metals, its plasma frequencies missed the measured ones by 13% in the median and were mostly too high, most of all in the magnets Fe and FeSn, at 1.7 and 2.6 times the measured."}, "notes": ["BoltzTraP2 interpolated the bands from 128 irreducible k-points. The sums over the Fermi surface are at 300 K, without spin–orbit coupling. The plasma frequency is Drude's, unscreened. All electrons are taken to have one mean free path λ, which isn't calculated. Correlations that make electrons heavier are left out.", "These are the figures of the magnetic order that is given, and can change much with that order."], "caution": "The crystal's structure or ground state is in some doubt; see the notes after the results.", "values": {"plasma_frequency_eV": 1.33, "rms_fermi_velocity_1e5_m_per_s": 1.96, "resistivity_times_mean_free_path_1e-16_ohm_m2": 59.5, "lowest_plasma_frequency_eV": 0.94, "highest_plasma_frequency_eV": 1.49, "resistivity_times_mean_free_path_along_best_axis_1e-16_ohm_m2": 47.1, "resistivity_times_mean_free_path_along_worst_axis_1e-16_ohm_m2": 126, "spin_polarisation_of_current_percent": -14}, "structure": {"cell": {"a": 8.502, "c": 6.554}, "sites": [["Y", "3f", 0.2442, 0, 0], ["Y", "3g", 0.7541, 0, 0.5], ["Y", "4h", "1/3", "2/3", 0.2482], ["Ga", "3f", 0.6014, 0, 0], ["Si", "3g", 0.395, 0, 0.5]], "relaxed_in": "r²SCAN", "starting_structure": "a calculated one, made by putting other elements into a structure from the Materials Project or the Crystallography Open Database and relaxing it with the learned potential PET-OMat"}, "ground_state": {"method": "r²SCAN", "program": "dft", "energy_above_hull_meV_per_atom": 10, "magnetic_order": "ferrimagnetic", "kind_of_order_is_decided_in_this_method": false}, "notes_on_the_results": {"notes": ["The plasma frequency is 1.49 eV in the ab plane and 0.94 along c, with a root mean square of 1.33.", "The resistivity times λ is 47.1 × 10⁻¹⁶ Ω m² in the ab plane and 126 along c, with a harmonic mean of 59.5.", "The mean plasma frequency is 0.87 eV for the majority spin and 1.00 eV for the minority spin, which add in squares. In these sums the two spins have 0.26 and 0.19 states per eV and atom, with root-mean-square velocities of 1.70 and 2.26 × 10⁵ m/s. With one relaxation time, the current's spin polarisation is 14%, in favour of the minority spin.", "The remaining notes are on the crystal's structure and ground state.", "The magnetic order is undecided, since the lowest states are too close to rank with confidence. DFT often gives a metal weak moments that the real one lacks, so this one's may not be real."]}, "run_times": {"this_property": ["r²SCAN single point with band energies, 5 runs (16 atoms, 288 k-points, spin-polarised): from 47 s (bands at 28 k-points) to 2.0 min (bands at 320 k-points) on 16 vCPUs (AMD EPYC), summing to 6.2 min.", "BoltzTraP2, band interpolation and Boltzmann transport, 3 runs (16 atoms, 18 bands): from 4 s (28 irreducible k-points) to 4 s (128 irreducible k-points) on 4 vCPUs (AMD EPYC), summing to 12 s.", "Together these used 99 vCPU-minutes."]}}